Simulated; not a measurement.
{"formula": "Rb3MgMn2F9", "space_group": "P-3m1", "property": "Bader charges", "method": {"name": "r²SCAN+U (U = 1.7 eV on Mn), with Bader's analysis of the density", "program": "our DFT code", "known_error": "In our tests on over 100 crystals, our DFT code's and VASP's mean charges of an element differed by 0.01 e in the median, and by about 0.3 e at most, in perchlorates, where our DFT code's match a calculation with all the electrons."}, "notes": ["A Bader charge is not an oxidation state: in a salt it's usually smaller, and in an alloy it also counts how the atoms share the space.", "Our own script averages the atoms' charges, and gives any maximum of the density on a bond between two like atoms of a non-metal or metalloid to those atoms.", "The remaining notes are on the crystal's structure and ground state.", "In our tests on five chlorides and bromides, the gap in r²SCAN with a U was up to 1.5 eV too narrow. We have tested no fluoride, whose gap may be several eV too narrow.", "r²SCAN+U can choose the wrong magnetic order, or give one to a crystal that really has none."], "structure": {"cell": {"a": 5.906, "c": 7.241}, "sites": [["Rb", "1a", 0, 0, 0], ["Rb", "2d", "1/3", "2/3", 0.332], ["Mg", "1b", 0, 0, 0.5], ["Mn", "2d", "1/3", "2/3", 0.825], ["F", "3e", 0.5, 0, 0], ["F", "6i", 0.1611, 0.8389, 0.6593]], "relaxed_in": "r²SCAN+U (U = 1.7 eV on Mn)", "starting_structure": "a calculated one from the Alexandria database"}, "values": {"mean_charges_e": {"Rb": 0.9, "Mg": 1.79, "Mn": 1.64, "F": -0.86}, "mean_basin_volumes_Å3": {"Rb": 22.3, "Mg": 4.5, "Mn": 9.8, "F": 14.2}}, "ground_state": {"method": "r²SCAN+U", "program": "our DFT code", "energy_above_hull_meV_per_atom": 0, "magnetic_order": "antiferromagnetic"}, "run_times": {"this_property": ["Our DFT code, r²SCAN+U single point with Bader charges (15 atoms, 240 k-points, spin-polarised): 25 s on 16 vCPUs (Intel Xeon)."]}}